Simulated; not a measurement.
{"formula": "BaPdScSe3", "space_group": "P2_1/m", "property": "orbital make-up of the electronic states", "method": {"name": "r²SCAN+rVV10, with Löwdin's projections of the states", "program": "our DFT code", "known_error": "In our tests on 61 crystals, our DFT code and VASP agreed within 0.05 eV on a centre and 1 point on a share nine times in ten, but another choice of orbitals often changes a share by 10 to 60% of itself, and typically moves a centre by 0.1 eV, or by 0.3 for an early metal's d and 0.7 for a metal's p."}, "notes": ["Our DFT code projects the states on free atoms' orbitals, made orthogonal by Löwdin's method, and our own script averages over energy, so counts and shares are approximate.", "A shell's centre is the mean energy of the middle 80% of its filled states, over all its element's atoms, and its marks are the means around their 10% and 90% points. Its count includes its share of the bonds, so a formally empty shell has one too.", "Energies are from the Fermi level, and states are counted down to −12 eV, or −17 for Ba 5p, Sc 3d and Se 4p. A shell may have gaps between its marks, so its centre is a mean and needn't be a level. Weight in a distant band can pull a mark far out, and the centre too.", "Densities of states are of both spins, and are converged to about 5%, except beside narrow peaks and in dips. Those at the Fermi level are averaged over about 0.1 eV, so beside a steep edge they take in its tail.", "The rest of the states lies in shells that aren't named, such as most elements' outer s, or in no orbital, as between the atoms. Most metals' empty p shells aren't projected on, so their neighbours' counts and shares take in part of that weight.", "The empty d shell of Ba is projected on for the shares, and not for the counts.", "The d shells of Ba and Sc are wide enough to take in part of the neighbours' states, so their weight in the filled states and at the Fermi level can be too high.", "These states are calculated without spin–orbit coupling, which would split Ba 5p and Se 4p."], "structure": {"cell": {"a": 8.36, "b": 4.033, "c": 9.325, "beta": 107.25}, "sites": [["Ba", "2e", 0.2101, 0.25, 0.2491], ["Pd", "2e", 0.0972, 0.25, 0.5774], ["Sc", "2e", 0.6809, 0.25, 0.1543], ["Se", "2e", 0.1091, 0.25, 0.8689], ["Se", "2e", 0.544, 0.25, 0.8511], ["Se", "2e", 0.7445, 0.25, 0.4553]], "relaxed_in": "r²SCAN+rVV10", "starting_structure": "a calculated one from the Alexandria database"}, "values": {"filled_shells": {"Ba 5p": {"electrons_per_atom": 6.0, "centre_eV": -13.04, "lower_mark_eV": -13.9, "upper_mark_eV": -12.1}, "Pd 4d": {"electrons_per_atom": 9.2, "centre_eV": -2.52, "lower_mark_eV": -4.5, "upper_mark_eV": -0.6}, "Sc 3d": {"electrons_per_atom": 1.7, "centre_eV": null, "lower_mark_eV": null, "upper_mark_eV": -1.0}, "Se 4p": {"electrons_per_atom": 4.9, "centre_eV": -2.81, "lower_mark_eV": -4.6, "upper_mark_eV": -0.9}}, "states_at_the_fermi_level_per_eV_per_atom": 0.44, "mean_states_per_eV_per_atom_in_ranges_from_the_fermi_level": {"−1.5 to 0 eV": 0.64, "−0.3 to 0 eV": 0.48, "0 to 0.3 eV": 0.3, "0 to 1.5 eV": 0.13}, "shares_at_the_fermi_level_percent": {"Se 4p": 46, "Pd 4d": 41, "Sc 3d": 5, "Ba 5d": 4, "the rest": 4}, "states_at_the_fermi_level_per_eV_per_atom_of_its_element": {"Ba 5d": 0.093, "Pd 4d": 1.08, "Sc 3d": 0.14, "Se 4p": 0.4}}, "ground_state": {"method": "r²SCAN+rVV10", "program": "our DFT code", "energy_above_hull_meV_per_atom": 59, "magnetic_order": "none"}, "notes_on_the_results": {"notes": ["Part of Sc 3d lies far down, among the s bands, which pull its lower mark down to −8.5 eV, and can pull its centre too, which comes out at −2.69 eV, so neither is given as a value.", "Within 1.5 eV of the Fermi level the density of states, per eV and atom and averaged over about 0.1 eV, is highest (0.84) at −1.35 eV. Within 1.5 eV of the Fermi level it is lowest (0.071) at +1.30 eV."]}, "run_times": {"this_property": ["Our DFT code, r²SCAN+rVV10 single point with density of states, 2 runs (12 atoms, 180 k-points, 1,152-point k-mesh for the density of states): 83 to 95 s each on 16 vCPUs (Intel Xeon).", "Of these, the runs added for the analysis of the shells (methods run: r²SCAN+rVV10) used 25 vCPU-minutes.", "Of these, the runs added for the analysis of the Fermi level (methods run: r²SCAN+rVV10) used 22 vCPU-minutes.", "A calculation may also rest on runs that weren't added for it."]}}